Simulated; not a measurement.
{"formula": "Fe3Ge4", "space_group": "C2/m", "property": "magnetic ground state among collinear orders", "method": {"name": "r²SCAN", "program": "dft", "known_error": "On metals of V to Ni other than oxides and halides in our tests, it told rightly whether a magnet has a net moment or is an antiferromagnet in 82 of 96, made strong magnets' net moments 14% too large on average, and gave moments to 13 of 22 that have no magnetic order. Its competing phases and elements may have used one too. Put on one zero, their energies agreed within 0.13 meV per atom in nine of ten, but about one magnetic run in fifty ended in another state."}, "notes": ["The moments are spins alone, and a site's is that within a sphere whose radius is about 0.4 of its atom's shortest bond.", "A label such as Fe1 counts that element's sites, in the structure's order.", "r²SCAN puts the magnetic metals Cr, Fe and Co too low in energy beside many of their compounds, so one that has been made can seem unstable, most of all where that element is among its competing phases.", "r²SCAN can give a metal moments that are too large, or that the real one lacks, and can choose the wrong order."], "caution": "Some of these results are doubtful; see the notes after them.", "structure": {"cell": {"a": 11.506, "b": 3.838, "c": 4.908, "beta": 105.96}, "sites": [["Fe", "2a", 0, 0, 0], ["Fe", "4i", 0.2091, 0, 0.3562], ["Ge", "4i", 0.1786, 0, 0.8362], ["Ge", "4i", 0.4388, 0, 0.675]], "relaxed_in": "r²SCAN", "starting_structure": "a guess, made by putting other elements into a known structure and scaling its cell"}, "values": {"magnetic_order": "antiferromagnetic", "kind_of_order_is_decided_in_this_method": true, "net_moment_μB_per_formula_unit": 0.0, "site_moments_μB": {"Fe1": [2.18, -2.18], "Fe2": [2.45, -2.45], "Ge2": [0.08, -0.08]}, "list_of_orders": [{"order": "the ground state's order (spins opposed in none of the Fe2–Fe2 pairs at 2.41 Å, none of the Fe1–Fe2 pairs at 2.55 Å, all of the Fe2–Fe2 pairs at 4.33 Å and all of the Fe1–Fe2 pairs at 4.48 Å)", "energy_meV_per_magnetic_atom": -38}, {"order": "parallel spins", "energy_meV_per_magnetic_atom": 0}, {"order": "spins opposed in none of the Fe2–Fe2 pairs at 2.41 Å, half of the Fe1–Fe2 pairs at 2.55 Å, none of the Fe2–Fe2 pairs at 4.33 Å and half of the Fe1–Fe2 pairs at 4.48 Å", "energy_meV_per_magnetic_atom": 62}, {"order": "spins opposed in all of the Fe2–Fe2 pairs at 2.41 Å, none of the Fe1–Fe2 pairs at 2.55 Å, all of the Fe2–Fe2 pairs at 4.33 Å and none of the Fe1–Fe2 pairs at 4.48 Å", "energy_meV_per_magnetic_atom": 172}]}, "ground_state": {"method": "r²SCAN", "program": "dft", "energy_above_hull_meV_per_atom": 89}, "notes_on_the_results": {"notes": ["By their coarse meshes of k-points, the list's energies can be several meV off.", "Spins are parallel out to 3.84 Å, and opposed in all of the Fe2–Fe2 pairs at 4.31 Å and in none of the Fe1–Fe2 pairs at 4.36 Å.", "This is the lowest state found from 20 collinear starts. The list's distances and energies, per Fe, are from rougher runs with fewer k-points, on the structure relaxed from parallel spins. With the two compared states relaxed and with the full k-points, this state lies 40 meV per Fe below parallel spins. The list leaves out further states, from +66 up."]}}